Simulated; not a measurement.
{"material": "amorphous SiO₂/largely crystalline HfO₂ with an oxide layer of 75% Dy and 25% Gd", "family": "dipole layers between amorphous silica and largely crystalline hafnia", "design": {"dopant": "Gd", "codopant": "Dy", "share": 75}, "added_cations_1e14_per_cm2": {"Dy": 5.44, "Gd": 1.81}, "method": "Learned potentials made this structure. NEP89 quenched the two films, and PET-MAD relaxed them, and then, with every mass set to 25 u, melted the middle of the stack at 5000 K, held it at 3200 K for 4.5 ps, cooled it to 1400 K in 9 ps and then to 100 K, and relaxed it. r²SCAN in VASP at 420 eV (PAW, Γ point, dipole correction) then relaxed it for up to 12 steps, towards 0.12 eV/Å. Atoms tagged 0 stayed where the potentials put them, and those tagged 2 moved as one body. A threshold shift is the vacuum step of a blank, which is the same stack with a layer of HfO₂, less this stack's. The learned potential is poor for open 4f shells, so it melted Y in place of Dy, and only the DFT relaxation tells the two apart. There Dy is trivalent, with its 4f electrons held in the core, so their levels are left out of the gap. The learned potential is poor for open 4f shells, so it melted Y in place of Gd, and only the DFT relaxation tells the two apart. There Gd is trivalent, with its 4f electrons held in the core, so their levels are left out of the gap. Our DFT code has no PAW file of Eu, Gd or Yb with 4f in the core, so VASP calculated these cells. The undoped ones are our DFT code's.", "check_against_measurements": "This method missed its check: for six elements, differences between mean shifts were 0.32 V off, where 0.25 was allowed and predicting no change gives 0.44. That supports a large change's direction, and not its size. The other quantities are unchecked. Measured with Dy alone, in other stacks: about −0.25 V from a 1 nm cap, of which an unknown share reached the interface (Van Elshocht et al., Journal of Vacuum Science and Technology B 27, 209, 2009). Measured with Gd alone, in other stacks: about −0.35 V from a cap of unknown dose, though +0.11 V without the gate's silicon overlayer (Caraveo-Frescas et al., Applied Physics Letters, 2012).", "limits": "There is no silicon channel, gate metal or fixed charge, and the layer was put at the interface by hand. The potentials have no explicit long-range electrostatics. PET-MAD's energies favour large dipoles more than r²SCAN's do, so it probably exaggerates differences between layers. The slab's free faces can set its gap. The melt's height is fixed by an assumed volume for each oxide, which the added thickness mostly repeats.", "note": "This is one small glass. Its step scatters from glass to glass by 0.6 to 1.2 V, depending on the layer, so only the mean of many is a prediction. A state's shares are of its weight inside VASP's PAW spheres, and another division would give other shares.", "caution": "Some of these results are doubtful; see the notes after them.", "zero_of_the_shifts": "The blank only adds HfO₂ to HfO₂, which should shift nothing, yet its vacuum step lies 0.26 ± 0.05 V from that of the stack with no layer, for an unknown cause. So the zero of these shifts is unsure by about that much, and those from the blank were mostly more negative than the measured ones.", "threshold_shift_of_all_cells_V": {"mean": -0.451, "standard_error": 0.075, "cells": 128, "mean_from_the_stack_with_no_layer": -0.186}, "r2SCAN": {"vacuum_step_hafnia_less_silica_eV": 0.572, "slab_gap_eV": 3.561, "highest_filled_state_shares": {"O": 0.95, "Si": 0.0, "Hf": 0.04, "Gd": 0.0, "Dy": 0.01}, "lowest_empty_state_shares": {"O": 0.46, "Si": 0.26, "Hf": 0.02, "Gd": 0.11, "Dy": 0.14}, "threshold_shift_V": -2.274, "largest_force_left_eV_per_angstrom": 0.1, "dopants": {"Dy": {"effective_coordination_number": 5.78, "oxygen_bond_angstrom": 2.266, "share_of_its_oxygens_on_Si": 0.31, "share_of_its_oxygens_on_Hf": 0.76}, "Gd": {"effective_coordination_number": 5.14, "oxygen_bond_angstrom": 2.307, "share_of_its_oxygens_on_Si": 0.91, "share_of_its_oxygens_on_Hf": 0.27}}, "Si_O_Si_bridges": 40, "oxygens_on_one_Si": 16, "O_O_bonds": 0}, "structure_from_the_learned_potentials": {"cell_angstrom": [10.5, 10.5, 29.0], "elements": "O O O O O Si Si Si Si O Si Si O O O O O O O O Si Si O O Si Si O O O O Si O O Si Si O O Si O O Si Si Si Si O Si O O O O O O Si Si O O O Si O O O O O Si O O O O O Si O O Hf O Hf Hf Hf Hf O O O O O O O O O O O Hf O O O O O O O O O O O O O O Hf Hf Hf O O O O O Hf Hf Hf O O O O O Hf Hf Hf Hf Hf Hf O Hf O Hf Hf O O O O O Hf Hf O O Hf O O O O Gd O O O Dy O Dy O Dy Dy O Dy O Dy Gd O O O O", "tags": "01101001111001001110010101100011110000111111101110000111000000000011100122111121112121122122212112121221121221212121121212212222112211112122211211111111111111111111", "positions_angstrom": [[1.5, 6.109, 8.731], [4.587, 2.647, 11.076], [8.648, 0.506, 12.47], [9.453, 1.032, 5.404], [1.007, 9.316, 12.34], [4.208, 8.184, 6.409], [9.647, 2.476, 6.199], [10.345, 6.35, 14.473], [0.82, 7.746, 11.869], [4.398, 0.057, 11.266], [7.665, 5.094, 9.579], [3.072, 6.487, 8.597], [7.533, 4.379, 8.1], [0.155, 2.945, 13.232], [8.498, 3.562, 5.785], [2.8, 2.696, 7.723], [2.38, 1.466, 10.131], [9.443, 5.002, 17.607], [4.496, 5.107, 11.83], [9.347, 2.106, 7.762], [7.524, 4.675, 6.514], [0.337, 2.561, 14.777], [7.769, 8.031, 7.842], [6.6, 3.396, 15.722], [6.704, 9.218, 7.872], [10.472, 6.587, 9.086], [9.696, 3.06, 15.807], [3.265, 4.152, 5.639], [8.193, 6.123, 6.129], [9.105, 8.671, 5.602], [3.52, 1.463, 11.402], [6.873, 1.202, 14.244], [9.319, 0.743, 9.933], [7.665, 10.388, 13.756], [9.963, 10.041, 5.915], [0.976, 9.902, 5.396], [5.645, 8.907, 6.687], [2.952, 1.328, 8.588], [6.776, 0.819, 10.542], [6.03, 3.429, 13.134], [5.551, 3.85, 11.647], [3.705, 6.538, 11.647], [8.194, 0.092, 10.952], [5.977, 2.525, 14.505], [6.889, 6.432, 9.92], [2.338, 2.895, 6.166], [8.203, 9.037, 10.766], [3.745, 6.802, 10.043], [4.586, 7.612, 12.472], [3.351, 7.867, 7.762], [0.69, 3.065, 6.034], [9.98, 10.101, 7.537], [4.397, 5.188, 6.277], [5.401, 0.167, 9.992], [5.85, 9.211, 9.338], [2.624, 1.489, 12.683], [5.934, 4.643, 6.074], [2.359, 10.478, 6.011], [3.961, 5.355, 7.845], [3.424, 9.337, 5.589], [2.252, 0.192, 7.643], [2.692, 1.472, 5.416], [4.458, 0.77, 8.851], [8.807, 7.499, 6.736], [10.143, 7.243, 7.599], [4.354, 6.725, 5.662], [0.211, 7.588, 10.371], [9.325, 5.49, 9.558], [6.884, 4.064, 10.686], [9.003, 0.622, 8.319], [7.481, 0.161, 7.889], [2.143, 6.782, 12.046], [4.002, 4.906, 23.175], [5.152, 3.156, 23.6], [8.221, 8.367, 19.586], [5.626, 10.101, 18.158], [2.973, 1.217, 15.921], [3.044, 8.367, 19.38], [10.402, 3.165, 23.604], [1.615, 10.255, 19.981], [9.285, 3.22, 19.581], [4.31, 4.572, 17.582], [2.71, 3.163, 23.551], [4.439, 2.194, 14.913], [5.473, 4.907, 21.786], [1.637, 3.112, 19.822], [9.625, 1.223, 17.968], [5.472, 8.408, 21.784], [10.399, 10.164, 23.599], [8.024, 8.45, 16.245], [7.957, 10.163, 23.55], [7.999, 8.412, 21.592], [5.473, 1.41, 21.781], [6.937, 4.71, 17.9], [2.707, 10.16, 23.547], [9.383, 10.115, 19.927], [1.756, 1.149, 17.707], [2.751, 1.415, 21.592], [4.146, 10.226, 19.624], [2.75, 8.414, 21.587], [8.787, 9.745, 14.752], [5.149, 10.159, 23.597], [5.147, 6.657, 23.599], [6.794, 3.15, 19.929], [8.188, 4.657, 16.058], [1.338, 10.165, 22.074], [2.982, 1.398, 19.448], [8.0, 4.911, 21.594], [10.398, 6.661, 23.6], [4.333, 8.572, 17.775], [7.955, 6.665, 23.55], [9.383, 6.695, 19.582], [6.591, 3.159, 22.074], [8.244, 1.416, 19.486], [1.341, 3.165, 22.076], [4.092, 6.575, 19.393], [6.885, 6.631, 19.953], [8.002, 1.414, 21.593], [6.824, 10.138, 19.907], [7.959, 3.162, 23.551], [5.664, 3.083, 18.194], [4.0, 8.408, 23.172], [9.25, 8.412, 23.178], [8.217, 4.98, 19.493], [6.587, 6.659, 22.075], [9.253, 4.911, 23.178], [2.706, 6.664, 23.543], [4.005, 1.409, 23.175], [1.646, 6.639, 19.888], [0.278, 10.172, 18.472], [6.588, 10.16, 22.074], [0.222, 8.414, 21.788], [4.169, 3.064, 19.585], [9.422, 8.725, 17.757], [1.757, 4.994, 17.721], [6.823, 1.377, 17.997], [9.254, 1.414, 23.179], [2.978, 4.886, 19.39], [0.223, 1.418, 21.788], [2.751, 4.909, 21.59], [1.336, 6.663, 22.071], [1.582, 8.604, 17.949], [6.663, 9.246, 13.187], [0.221, 4.913, 21.786], [6.246, 9.469, 15.947], [0.669, 9.266, 14.6], [4.298, 1.325, 17.516], [1.796, 2.929, 15.546], [4.356, 6.674, 15.617], [0.269, 3.134, 17.952], [10.332, 7.25, 13.078], [4.713, 8.559, 14.672], [0.591, 0.902, 14.633], [3.0, 4.967, 15.809], [5.498, 6.614, 17.653], [7.376, 6.602, 16.064], [0.363, 6.758, 17.996], [1.323, 5.871, 14.83], [6.468, 7.95, 11.266], [0.569, 1.173, 12.178], [10.06, 7.538, 15.612], [9.138, 5.321, 14.439], [2.874, 9.861, 15.154], [6.949, 8.429, 18.03]]}, "structure_after_r2SCAN": {"cell_angstrom": [10.5, 10.5, 29.0], "elements": "O O O O O Si Si Si Si O Si Si O O O O O O O O Si Si O O Si Si O O O O Si O O Si Si O O Si O O Si Si Si Si O Si O O O O O O Si Si O O O Si O O O O O Si O O O O O Si O O Hf O Hf Hf Hf Hf O O O O O O O O O O O Hf O O O O O O O O O O O O O O Hf Hf Hf O O O O O Hf Hf Hf O O O O O Hf Hf Hf Hf Hf Hf O Hf O Hf Hf O O O O O Hf Hf O O Hf O O O O Gd O O O Dy O Dy O Dy Dy O Dy O Dy Gd O O O O", "tags": "01101001111001001110010101100011110000111111101110000111000000000011100122111121112121122122212112121221121221212121121212212222112211112122211211111111111111111111", "positions_angstrom": [[1.5, 6.109, 8.731], [4.585, 2.551, 11.05], [8.6, 0.361, 12.439], [9.453, 1.032, 5.404], [1.079, 9.139, 12.271], [4.208, 8.184, 6.409], [9.647, 2.476, 6.199], [10.37, 6.07, 14.265], [0.831, 7.604, 11.775], [4.374, -0.034, 11.234], [7.698, 5.039, 9.585], [3.072, 6.487, 8.597], [7.533, 4.379, 8.1], [0.138, 2.754, 13.021], [8.498, 3.562, 5.785], [2.8, 2.696, 7.723], [2.369, 1.418, 10.121], [9.518, 4.724, 17.306], [4.508, 5.002, 11.739], [9.347, 2.106, 7.762], [7.524, 4.675, 6.514], [0.276, 2.319, 14.558], [7.769, 8.031, 7.842], [6.616, 3.125, 15.608], [6.704, 9.218, 7.872], [10.462, 6.551, 9.06], [9.596, 2.768, 15.555], [3.265, 4.152, 5.639], [8.193, 6.123, 6.129], [9.105, 8.671, 5.602], [3.516, 1.379, 11.409], [6.704, 0.981, 14.082], [9.297, 0.705, 9.933], [7.616, 10.194, 13.715], [9.963, 10.041, 5.915], [0.976, 9.902, 5.396], [5.645, 8.907, 6.687], [2.952, 1.328, 8.588], [6.748, 0.795, 10.514], [6.098, 3.329, 13.041], [5.574, 3.757, 11.58], [3.695, 6.423, 11.604], [8.139, 0.02, 10.921], [5.927, 2.372, 14.362], [6.935, 6.378, 9.912], [2.338, 2.895, 6.166], [8.108, 8.986, 10.622], [3.804, 6.785, 10.012], [4.518, 7.49, 12.474], [3.351, 7.867, 7.762], [0.69, 3.065, 6.034], [9.98, 10.101, 7.537], [4.397, 5.188, 6.277], [5.38, 0.13, 9.979], [5.811, 9.187, 9.294], [2.606, 1.367, 12.673], [5.934, 4.643, 6.074], [2.359, 10.478, 6.011], [3.961, 5.355, 7.845], [3.424, 9.337, 5.589], [2.252, 0.192, 7.643], [2.692, 1.472, 5.416], [4.458, 0.77, 8.851], [8.807, 7.499, 6.736], [10.143, 7.243, 7.599], [4.354, 6.725, 5.662], [0.169, 7.582, 10.298], [9.362, 5.412, 9.521], [6.903, 3.975, 10.622], [9.003, 0.622, 8.319], [7.481, 0.161, 7.889], [2.104, 6.571, 11.88], [4.103, 4.585, 22.831], [5.253, 2.834, 23.256], [8.306, 8.065, 19.274], [5.727, 9.804, 17.84], [2.984, 1.025, 15.699], [3.109, 8.085, 19.019], [10.503, 2.844, 23.26], [1.723, 9.92, 19.648], [9.361, 2.917, 19.252], [4.382, 4.267, 17.33], [2.811, 2.842, 23.206], [4.345, 2.241, 14.723], [5.574, 4.586, 21.442], [1.734, 2.802, 19.496], [9.714, 0.914, 17.671], [5.573, 8.087, 21.439], [10.5, 9.843, 23.254], [8.076, 8.135, 16.009], [8.058, 9.841, 23.205], [8.1, 8.091, 21.248], [5.574, 1.089, 21.437], [7.018, 4.434, 17.642], [2.808, 9.839, 23.202], [9.475, 9.815, 19.641], [1.831, 0.858, 17.427], [2.852, 1.094, 21.247], [4.229, 9.904, 19.262], [2.851, 8.093, 21.242], [8.796, 9.541, 14.634], [5.25, 9.838, 23.252], [5.248, 6.336, 23.254], [6.891, 2.824, 19.604], [8.224, 4.392, 15.815], [1.439, 9.844, 21.729], [3.084, 1.095, 19.152], [8.102, 4.59, 21.25], [10.499, 6.34, 23.256], [4.401, 8.291, 17.359], [8.056, 6.344, 23.205], [9.474, 6.403, 19.266], [6.692, 2.838, 21.73], [8.326, 1.112, 19.171], [1.442, 2.844, 21.731], [4.146, 6.307, 19.07], [6.979, 6.316, 19.624], [8.103, 1.093, 21.249], [6.922, 9.822, 19.571], [8.06, 2.841, 23.207], [5.759, 2.783, 17.893], [4.101, 8.087, 22.828], [9.351, 8.091, 22.833], [8.32, 4.694, 19.192], [6.688, 6.337, 21.73], [9.354, 4.59, 22.834], [2.807, 6.342, 23.198], [4.106, 1.087, 22.83], [1.729, 6.351, 19.547], [0.343, 9.873, 18.198], [6.69, 9.839, 21.73], [0.323, 8.093, 21.443], [4.263, 2.74, 19.281], [9.48, 8.456, 17.482], [1.844, 4.685, 17.433], [6.896, 1.068, 17.699], [9.355, 1.093, 22.834], [3.069, 4.574, 19.084], [0.324, 1.096, 21.443], [2.852, 4.588, 21.245], [1.437, 6.342, 21.727], [1.642, 8.328, 17.579], [6.686, 9.032, 13.079], [0.322, 4.592, 21.441], [6.349, 9.266, 15.731], [0.711, 9.036, 14.528], [4.381, 1.054, 17.191], [1.7, 2.666, 15.377], [4.376, 6.322, 15.402], [0.342, 2.843, 17.66], [10.336, 7.059, 12.932], [4.676, 8.3, 14.703], [0.518, 0.674, 14.4], [3.074, 4.608, 15.538], [5.568, 6.272, 17.403], [7.39, 6.315, 15.752], [0.453, 6.443, 17.685], [1.352, 5.591, 14.624], [6.375, 7.885, 11.218], [0.547, 0.968, 11.985], [10.047, 7.226, 15.418], [9.163, 5.043, 14.172], [2.91, 9.689, 14.96], [6.996, 8.09, 17.747]]}, "notes_on_the_results": {"known_limit": "Where our DFT code holds a lanthanide's 4f shell in the core, it uses pslibrary's PAW files with an added f projector. That projector was set by agreement with VASP, so a repeat in VASP isn't wholly independent. "}, "run_times": ["melt and quench of 2 cells with the learned potential PET-MAD, 64 runs (164 atoms): 3,601 to 6,739 s each on 4 vCPUs (AMD EPYC).", "r²SCAN relaxation in VASP, 128 runs (164 atoms): 1,107 to 6,938 s each on 16 vCPUs (AMD EPYC, Intel Xeon).", "HSE06 single point in VASP, 4 runs (164 atoms): 1,391 to 2,169 s each on 16 vCPUs (AMD EPYC, Intel Xeon)."]}